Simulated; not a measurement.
{"step": "CH* → C* + H*", "covered_by": "CH*, 8 in the cell, or 7.8 a nm²", "face": "Ir(111)", "about": "Part of a network of reactions for the thermal atomic layer deposition of Ir on itself. The slab was cut from the crystal at rev-vdW-DF2's lattice (a = 3.859 Å), and is 11.1 Å thick, with its lowest 67% of atoms held. In rev-vdW-DF2's tests of this slab with Cl, CO and an adatom, a finer k-mesh than the energies' moved an energy of adsorption by up to 0.02 eV (1.0%), a wider cell (where the site was the same) by 0.05 eV (2.3%), and more held layers by 0.06 eV (2.9%), where the percentages are of those energies' mean size.", "method": "Plane-wave PAW DFT in our DFT code. rev-vdW-DF2 made the structures and vibrations, from starts that learned potentials proposed, and r²SCAN+rVV10, optB88-vdW and RPBE are single points on those structures. optB88-vdW is close kin to rev-vdW-DF2, so their agreement shows little. RPBE has no dispersion, so it binds large fragments too weakly, to the slab and to each other. A star marks what is adsorbed. Energies are electronic, with no zero-point energy unless they say so. PET-MAD ran with D3 dispersion. The slab is Ir96, with its lowest 64 atoms held, in a cell of 1.03 nm² by 27.5 Å, with a dipole correction. Its k-mesh is 2×2 shifted for structures and 3×3 shifted for energies, which are extrapolated from a Gaussian smearing of 0.2 eV. Each energy had a search for lower electronic states. rev-vdW-DF2's also tested for a magnet, and the other methods have spin only where it found one. In a bond or a structure the slab's atoms are marked (s) and the layer's (l), and z is from the slab's highest atom under the layer alone. Atoms count as bonded within 1.22 times the sum of their covalent radii plus 0.1 Å, and hollows of different stacking aren't told apart. Wavenumbers are with the slab held still, so by the reduced mass the stretch of a bond to one of its atoms is too low, by up to about half where that atom is much the lighter. The layer is held still too, so the stretch of a heavy atom's bond to one of its light atoms can be several times too low. The layer's copies are spectators, and whatever the equation names is added to them. Every structure has that same count, which stay whole on the slab but are arranged anew, and its energy is taken against the layer alone, as its own search arranged it, which needn't be the lowest way. What is added can squeeze the spectators into the rest of a small cell, which can cost more than on a wide face at this coverage. Only a metal atom that is added, bare or in a complex, may bond to spectators, and not if one of its ligands is their like. Any other bond to one counts as another species, and so as another step. Whether such a layer would form, or last at a process's temperature, isn't tested here. Each reactant and product is at its lowest found, in a cell of its own with the whole layer.", "the_layer_alone_in_rev-vdW-DF2": {"copies_by_their_bonds": {"C to 3 Ir": 8}}, "search": "The learned potential PET-MAD began 18 scans and 40 guesses with the bonds half made, tried tops in 64 further arrangements of the spectators, and refined the lowest. DFT tried 3 of its lowest paths, and a lower one may exist. Moves between sites, of the spectators too, are taken to be faster than the step.", "known_errors": ["Against 15 barriers of small molecules on Ru, Rh, Ir and NiAl, derived from measurements (three are those of functionals that match molecular beams, one of them RPBE), the mean absolute error was 0.41 eV (46% of the mean size) in rev-vdW-DF2, 0.50 (55%) in r²SCAN+rVV10, 0.35 (39%) in optB88-vdW and 0.16 (18%) in RPBE. On average rev-vdW-DF2 put the 7 from the gas 0.56 eV (77%) too low, the 5 splittings on the surface 0.29 eV (31%) too low and the 3 recombinations 0.28 eV (22%) too high. In rev-vdW-DF2, 29 differences between them of over 0.2 eV (0.87 on average) were 58% off, and 86% had the right sign. So rev-vdW-DF2 missed our pass mark (0.2 eV and 25%, with differences under 50% off and 85% right in sign). RPBE met it. Trends between faces are barely tested. No measured case had a halogen, a precursor or a large ligand, or was on Mo or a silicide.", "That check is of clean faces. Among spectators only two values were checked, water's binding among O on Ru and CO's barrier to burning among O on Rh (with 0.44 of a layer, against the measured 0.5), and the mean absolute error was 0.18 eV (20% of the mean size) in rev-vdW-DF2, 0.33 (37%) in r²SCAN+rVV10, 0.18 (21%) in optB88-vdW and 0.27 (30%) in RPBE. These are too few for a pass.", "A lower arrangement may exist. A fragment that is no step's reactant has seldom had such a start.", "Of 161 random states and tops on covered faces, a search twice as long from another seed found one lower by over 0.1 eV for 29 (18%), by 1.12 eV at most, and only a higher one for 25. It found one for 1 of the 2 that had none.", "In 14 random cases with no spin in the narrower cells, VASP's r²SCAN+rVV10 gave the saddles' heights over their two ends within 0.008 eV of this program's on average (1.0% of their mean size), and 0.04 eV at worst."], "outcome": "The top is a saddle that was converged on DFT's forces, with a negative curvature along its mode. DFT relaxations from its two sides gave the structures before and after it. Those could stop at 0.05 eV/Å, so either may be a shelf and no true minimum.", "top_above_the_reactants_eV": {"covered": {"rev-vdW-DF2": 1.3, "r²SCAN+rVV10": 1.27, "optB88-vdW": 1.36, "RPBE": 1.37, "range": "0.10 eV, 8% of their mean size (0.09 eV without RPBE)"}, "clean": {"rev-vdW-DF2": 1.1, "r²SCAN+rVV10": 1.05, "optB88-vdW": 1.17, "RPBE": 1.17}}, "top_above_the_products_eV": {"covered": {"rev-vdW-DF2": 0.45, "r²SCAN+rVV10": 0.49, "optB88-vdW": 0.46, "RPBE": 0.4, "range": "0.09 eV, 20% of their mean size (0.04 eV without RPBE)"}, "clean": {"rev-vdW-DF2": 0.63, "r²SCAN+rVV10": 0.68, "optB88-vdW": 0.66, "RPBE": 0.62}}, "reaction_energy_eV": {"covered": {"rev-vdW-DF2": 0.85, "r²SCAN+rVV10": 0.78, "optB88-vdW": 0.89, "RPBE": 0.97, "range": "0.19 eV, 22% of their mean size (0.11 eV without RPBE)", "signs": "agree"}, "clean": {"rev-vdW-DF2": 0.47, "r²SCAN+rVV10": 0.37, "optB88-vdW": 0.5, "RPBE": 0.54}}, "rise_of_the_top_from_the_clean_face_eV": {"rev-vdW-DF2": 0.83, "r²SCAN+rVV10": 0.89, "optB88-vdW": 0.85, "RPBE": 0.9, "range": "0.07 eV, 8% of their mean size (0.06 eV without RPBE)", "signs": "agree"}, "rates": {"about": "By transition-state theory, at kT/h over the highest in free energy of the top and the two sides, with no tunnelling, diffusion or count of equivalent paths. Where two fragments meet, a constant is per site, and is to be multiplied by both coverages. The adsorbate's atoms vibrate harmonically on a rigid slab, with imaginary modes and those under 50 cm⁻¹ raised to that, which understates the entropy of what is loosely bound. They leave out the layer's own vibrations and the entropy of its arrangements.", "°C": [200, 300, 400], "forward": {"rev-vdW-DF2_zero_point_change_to_the_top_eV": -0.15, "rev-vdW-DF2_prefactor_over_the_top_at_300_°C_per_s": "1.3e+13", "log10_rate_constant_per_s": {"rev-vdW-DF2": [0.7, 3.0, 4.5], "r²SCAN+rVV10": [1.1, 3.2, 4.8], "optB88-vdW": [0.1, 2.5, 4.1], "RPBE": [0.0, 2.4, 4.0], "range": [1.1, 0.8, 0.8], "range_without_RPBE": [1.0, 0.7, 0.7]}}, "backward": {"rev-vdW-DF2_zero_point_change_to_the_top_eV": -0.05, "rev-vdW-DF2_prefactor_over_the_top_at_300_°C_per_s": "8.9e+12", "log10_rate_constant_per_s": {"rev-vdW-DF2": [8.7, 9.4, 10.0], "r²SCAN+rVV10": [8.2, 9.0, 9.7], "optB88-vdW": [8.5, 9.3, 9.9], "RPBE": [9.2, 9.9, 10.4], "range": [1.0, 0.9, 0.7], "range_without_RPBE": [0.5, 0.4, 0.3]}}}, "in_rev-vdW-DF2": {"apart": {"CH*": "C to 3 Ir", "C*": "C to 3 Ir", "H*": "H to 1 Ir"}, "along_the_path": {"before": {"eV_against_the_top_on_the_structures_mesh": -1.33, "parting_C1–H2_Å": 1.1, "bonded": "C to 3 Ir"}, "top": {"eV_against_the_top_on_the_structures_mesh": 0.0, "parting_C1–H2_Å": 1.6, "bonded": "C to 3 Ir; H to 1 Ir"}, "after": {"eV_against_the_top_on_the_structures_mesh": -0.17, "parting_C1–H2_Å": 2.21, "bonded": "C to 3 Ir; H to 1 Ir"}}, "at_the_top": {"bonds_to_the_slab_Å": {"C1–Ir(s)": [1.91, 1.98, 2.03], "H2–Ir(s)": [1.66]}, "bader_charge_e": -0.4, "bader_charges_e": {"C1": -0.42, "H2": 0.03}, "work_function_eV": {"the_layer_alone": 4.19, "with_it": 4.14}, "wavenumbers_cm-1": "846i 448 501 537 612 1869", "to_the_nearest_spectators_Å": ["H2–C(l) 3.20", "C1–C(l) 3.23", "H2–C(l) 3.26"], "structure_Å": "C1 0.00 0.00 1.03; H2 0.04 1.52 1.51; Ir(s) -1.30 -0.70 -0.18; Ir(s) 1.48 -0.73 -0.06; Ir(s) 0.06 1.66 -0.14; C(l) 2.77 3.15 1.21; C(l) 2.84 -1.52 1.22; C(l) 0.10 4.77 1.18"}}, "run_times": ["a search for a fragment's layers with the learned potential PET-MAD (136 atoms): 1,180 s on 16 vCPUs (AMD EPYC).", "anneals by molecular dynamics, and relaxations with a learned potential, and not DFT (112 atoms): 98 s on one shared H100.", "relaxations with a learned potential, and not DFT (112 atoms): 1 s on one shared H100.", "rev-vdW-DF2 relaxation of a slab in our DFT code, 4 runs (112 atoms): 75 to 135 s each on 16 vCPUs (AMD EPYC).", "rev-vdW-DF2 single point on a slab in our DFT code, with a search for lower electronic states, 3 runs (112 to 114 atoms): 88 to 1,512 s each on 16 vCPUs (AMD EPYC, Intel Xeon).", "a search for a fragment's poses with the learned potential PET-MAD (98 atoms): 98 s on 16 vCPUs (AMD EPYC).", "a search for a step's saddles with the learned potential PET-MAD, 2 runs (98 to 114 atoms): 766 to 822 s each on 16 vCPUs (AMD EPYC).", "a search for a fragment's poses among spectators with the learned potential PET-MAD (114 atoms): 331 s on 16 vCPUs (Intel Xeon).", "rev-vdW-DF2 search for a saddle and its ends in our DFT code, with the learned potential PET-MAD choosing the steps (114 atoms): 964 s on 16 vCPUs (AMD EPYC).", "r²SCAN+rVV10 single point on a slab in our DFT code, with a search for lower electronic states, 2 runs (112 to 114 atoms): 234 to 240 s each on 16 vCPUs (AMD EPYC).", "optB88-vdW single point on a slab in our DFT code, with a search for lower electronic states, 2 runs (112 to 114 atoms): 85 to 271 s each on 16 vCPUs (AMD EPYC, Intel Xeon).", "RPBE single point on a slab in our DFT code, with a search for lower electronic states, 2 runs (112 to 114 atoms): 56 to 86 s each on 16 vCPUs (AMD EPYC, Intel Xeon).", "rev-vdW-DF2 force constants of an adsorbate by finite differences in our DFT code (114 atoms): 537 s on 16 vCPUs (AMD EPYC)."]}